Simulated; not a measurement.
{"material": "amorphous Ba₀.₅P₀.₅O₁.₅N₀.₁₇ on GaN", "family": "amorphous insulators on GaN and silicon carbide", "design": {"channel": "GaN", "host": "Ba", "guest": "P", "share": 0.5, "nitrogen": 0.1}, "what": "one periodic stack of amorphous Ba₀.₅P₀.₅O₁.₅N₀.₁₇ and GaN(0001), with two interfaces", "formula": "Ba20Ga120H18N128O67P20", "method": "Quenched from the melt with the learned potential PET-MAD, and partly relaxed in r²SCAN with the channel's inner planes held. The barriers use this stack's line-up, HSE06 edges for the channel, and dielectric-dependent PBE0 edges for the vibrating glass. The channel is two mirrored halves, whose backs are capped with hydrogen and face each other across a gap.", "check_against_measurements": {"summary": "Barriers for holes were compared with 18 photoemission values from three groups, mostly of simple oxides on GaN. A change of insulator within one group's values was 0.63 eV off, against 1.03 eV for predicting no change, but among the metal oxides alone it was hardly better than predicting no change. Barriers for electrons failed the same check (1.6 eV off, no better than no change), and oxynitrides, the interface's own dipole and the other properties are unchecked.", "properties": {"barrier for holes": {"bar": "missed, with an error in a change of 0.63 eV, where 0.5 was allowed and predicting no change gives 1.03", "least_change_taken_as_resolved": "0.65 eV"}}, "failed": {"barrier for electrons": "an error in a change of 1.63 eV, against a bar of 0.50 and 1.60 for predicting no change"}}, "known_limit": "Against 12 measured cases on GaN and SiC, ten of this method's conduction edges were within about 0.8 eV, as often high as low. MgO's was about 3 eV too low, and that of an oxide of Al and Ti 1.5 eV too high. So a change in the barrier for electrons between insulators was no better than predicting none.", "caveats": ["By our own rule, a cell is partly crystallised if its cations' strongest Bragg peak is over half a perfect crystal's. Glassy ones have 0.15 to 0.4 of it, and some lie between.", "The hybrid's gaps of these glasses can miss those of real films by about 2 eV either way. Silica's is 9.9 eV against a measured 8.9 (Afanas'ev and Stesmans, 2000), and MgO's barriers on GaN are 2.3 eV for holes and 0.1 for electrons, against a measured 1.2 and 2.8 (Supardan and colleagues, 2019)."], "quench_ps": 13.8, "partly_crystallised": false, "strongest_bragg_peak_of_the_cations": 0.203, "barriers_ev": {"electrons": 3.926, "holes": -0.115}, "r2scan_gap_at_one_k_point_ev": 0.213, "largest_force_left_ev_angstrom": 0.104, "structure_from_learned_potential": {"lattice_angstrom": [[9.567, 5.524, 0.0], [-9.567, 5.524, 0.0], [0.0, 0.0, 49.191]], "sites_fractional": [["Ga", 0.0017, 0.5077, 0.5687], ["Ga", 0.1722, 0.8389, 0.5694], ["Ga", 0.0068, 0.0078, 0.5701], ["Ga", 0.1585, 0.3284, 0.5676], ["Ga", 0.3375, 0.6637, 0.5727], ["Ga", 0.3331, 0.1648, 0.5687], ["Ga", 0.5011, 0.4992, 0.5693], ["Ga", 0.6646, 0.8332, 0.5705], ["Ga", 0.5076, 0.0077, 0.5746], ["Ga", 0.6767, 0.3374, 0.569], ["Ga", 0.8358, 0.6716, 0.5672], ["Ga", 0.8659, 0.1838, 0.5795], ["N", 0.1743, 0.6721, 0.5589], ["N", 0.3398, 0.0027, 0.5574], ["N", 0.1711, 0.1664, 0.5554], ["N", 0.3321, 0.4959, 0.5573], ["N", 0.5001, 0.836, 0.5588], ["N", 0.5033, 0.3325, 0.5587], ["N", 0.6665, 0.6682, 0.5568], ["N", 0.8356, 0.0038, 0.5611], ["N", 0.6783, 0.1697, 0.5604], ["N", 0.8357, 0.5059, 0.5553], ["N", 0.0044, 0.8379, 0.5569], ["N", 0.9982, 0.3432, 0.5562], ["Ga", 0.1683, 0.6672, 0.518], ["Ga", 0.3354, 0.0004, 0.5177], ["Ga", 0.1672, 0.1663, 0.5165], ["Ga", 0.3327, 0.4998, 0.5176], ["Ga", 0.4994, 0.8343, 0.5186], ["Ga", 0.5006, 0.333, 0.5176], ["Ga", 0.6665, 0.6672, 0.5171], ["Ga", 0.8335, 0.0022, 0.5191], ["Ga", 0.669, 0.1658, 0.5198], ["Ga", 0.8336, 0.5001, 0.5164], ["Ga", 0.0012, 0.8345, 0.5172], ["Ga", 0.9973, 0.3331, 0.5174], ["N", 0.0, 0.5, 0.5046], ["N", 0.1667, 0.8333, 0.5046], ["N", 0.0, 0.0, 0.5046], ["N", 0.1667, 0.3333, 0.5046], ["N", 0.3333, 0.6667, 0.5046], ["N", 0.3333, 0.1667, 0.5046], ["N", 0.5, 0.5, 0.5046], ["N", 0.6667, 0.8333, 0.5046], ["N", 0.5, 0.0, 0.5046], ["N", 0.6667, 0.3333, 0.5046], ["N", 0.8333, 0.6667, 0.5046], ["N", 0.8333, 0.1667, 0.5046], ["Ga", 0.0, 0.5, 0.4648], ["Ga", 0.1667, 0.8333, 0.4648], ["Ga", 0.0, 0.0, 0.4648], ["Ga", 0.1667, 0.3333, 0.4648], ["Ga", 0.3333, 0.6667, 0.4648], ["Ga", 0.3333, 0.1667, 0.4648], ["Ga", 0.5, 0.5, 0.4648], ["Ga", 0.6667, 0.8333, 0.4648], ["Ga", 0.5, 0.0, 0.4648], ["Ga", 0.6667, 0.3333, 0.4648], ["Ga", 0.8333, 0.6667, 0.4648], ["Ga", 0.8333, 0.1667, 0.4648], ["N", 0.1667, 0.6667, 0.4518], ["N", 0.3333, 1.0, 0.4518], ["N", 0.1667, 0.1667, 0.4518], ["N", 0.3333, 0.5, 0.4518], ["N", 0.5, 0.8333, 0.4518], ["N", 0.5, 0.3333, 0.4518], ["N", 0.6667, 0.6667, 0.4518], ["N", 0.8333, 1.0, 0.4518], ["N", 0.6667, 0.1667, 0.4518], ["N", 0.8333, 0.5, 0.4518], ["N", 0.0, 0.8333, 0.4518], ["N", 1.0, 0.3333, 0.4518], ["Ga", 0.1667, 0.6667, 0.412], ["Ga", 0.3333, 1.0, 0.412], ["Ga", 0.1667, 0.1667, 0.412], ["Ga", 0.3333, 0.5, 0.412], ["Ga", 0.5, 0.8333, 0.412], ["Ga", 0.5, 0.3333, 0.412], ["Ga", 0.6667, 0.6667, 0.412], ["Ga", 0.8333, 1.0, 0.412], ["Ga", 0.6667, 0.1667, 0.412], ["Ga", 0.8333, 0.5, 0.412], ["Ga", 0.0, 0.8333, 0.412], ["Ga", 1.0, 0.3333, 0.412], ["N", 0.0, 0.5, 0.399], ["N", 0.1667, 0.8333, 0.399], ["N", 0.0, 0.0, 0.399], ["N", 0.1667, 0.3333, 0.399], ["N", 0.3333, 0.6667, 0.399], ["N", 0.3333, 0.1667, 0.399], ["N", 0.5, 0.5, 0.399], ["N", 0.6667, 0.8333, 0.399], ["N", 0.5, 0.0, 0.399], ["N", 0.6667, 0.3333, 0.399], ["N", 0.8333, 0.6667, 0.399], ["N", 0.8333, 0.1667, 0.399], ["Ga", 0.0, 0.5, 0.3592], ["Ga", 0.1667, 0.8333, 0.3592], ["Ga", 0.0, 0.0, 0.3592], ["Ga", 0.1667, 0.3333, 0.3592], ["Ga", 0.3333, 0.6667, 0.3592], ["Ga", 0.3333, 0.1667, 0.3592], ["Ga", 0.5, 0.5, 0.3592], ["Ga", 0.6667, 0.8333, 0.3592], ["Ga", 0.5, 0.0, 0.3592], ["Ga", 0.6667, 0.3333, 0.3592], ["Ga", 0.8333, 0.6667, 0.3592], ["Ga", 0.8333, 0.1667, 0.3592], ["N", 0.1667, 0.6667, 0.3462], ["N", 0.3333, 1.0, 0.3462], ["N", 0.1667, 0.1667, 0.3462], ["N", 0.3333, 0.5, 0.3462], ["N", 0.5, 0.8333, 0.3462], ["N", 0.5, 0.3333, 0.3462], ["N", 0.6667, 0.6667, 0.3462], ["N", 0.8333, 1.0, 0.3462], ["N", 0.6667, 0.1667, 0.3462], ["N", 0.8333, 0.5, 0.3462], ["N", 0.0, 0.8333, 0.3462], ["N", 1.0, 0.3333, 0.3462], ["H", 0.3333, 1.0, 0.3254], ["H", 0.1667, 0.1667, 0.3254], ["H", 0.3333, 0.5, 0.3254], ["H", 0.5, 0.8333, 0.3254], ["H", 0.6667, 0.6667, 0.3254], ["H", 0.6667, 0.1667, 0.3254], ["H", 0.8333, 0.5, 0.3254], ["H", 0.0, 0.8333, 0.3254], ["H", 1.0, 0.3333, 0.3254], ["Ga", 0.9942, 0.4946, 0.9991], ["Ga", 0.1701, 0.8369, 0.0008], ["Ga", 0.9976, 0.9978, 0.0013], ["Ga", 0.1682, 0.3332, 0.0012], ["Ga", 0.3358, 0.6599, 0.0002], ["Ga", 0.3324, 0.1642, 0.0025], ["Ga", 0.4973, 0.494, 0.0012], ["Ga", 0.6685, 0.8318, 0.0004], ["Ga", 0.4983, 0.9994, 0.0011], ["Ga", 0.662, 0.333, 0.0025], ["Ga", 0.8384, 0.6639, 0.999], ["Ga", 0.8332, 0.1607, 0.0006], ["N", 0.1662, 0.6638, 0.0105], ["N", 0.3346, 0.9989, 0.0151], ["N", 0.1644, 0.1643, 0.013], ["N", 0.3336, 0.4968, 0.015], ["N", 0.5001, 0.8317, 0.012], ["N", 0.4967, 0.3306, 0.0155], ["N", 0.6685, 0.6631, 0.0113], ["N", 0.8321, 0.997, 0.0146], ["N", 0.6679, 0.1661, 0.0122], ["N", 0.8317, 0.4977, 0.0136], ["N", 0.0009, 0.8324, 0.0128], ["N", 0.9983, 0.3307, 0.0121], ["Ga", 0.1667, 0.6661, 0.0521], ["Ga", 0.3336, 1.0, 0.0539], ["Ga", 0.1664, 0.1665, 0.0531], ["Ga", 0.3336, 0.4996, 0.0537], ["Ga", 0.5002, 0.833, 0.0526], ["Ga", 0.4995, 0.3333, 0.0541], ["Ga", 0.6673, 0.666, 0.0523], ["Ga", 0.8332, 0.9997, 0.0536], ["Ga", 0.667, 0.1665, 0.0528], ["Ga", 0.8335, 0.5003, 0.0531], ["Ga", 0.9999, 0.8331, 0.0528], ["Ga", 0.9998, 0.3332, 0.0526], ["N", 0.0, 0.5, 0.0658], ["N", 0.1667, 0.8333, 0.0658], ["N", 0.0, 0.0, 0.0658], ["N", 0.1667, 0.3333, 0.0658], ["N", 0.3333, 0.6667, 0.0658], ["N", 0.3333, 0.1667, 0.0658], ["N", 0.5, 0.5, 0.0658], ["N", 0.6667, 0.8333, 0.0658], ["N", 0.5, 0.0, 0.0658], ["N", 0.6667, 0.3333, 0.0658], ["N", 0.8333, 0.6667, 0.0658], ["N", 0.8333, 0.1667, 0.0658], ["Ga", 0.0, 0.5, 0.1056], ["Ga", 0.1667, 0.8333, 0.1056], ["Ga", 0.0, 0.0, 0.1056], ["Ga", 0.1667, 0.3333, 0.1056], ["Ga", 0.3333, 0.6667, 0.1056], ["Ga", 0.3333, 0.1667, 0.1056], ["Ga", 0.5, 0.5, 0.1056], ["Ga", 0.6667, 0.8333, 0.1056], ["Ga", 0.5, 0.0, 0.1056], ["Ga", 0.6667, 0.3333, 0.1056], ["Ga", 0.8333, 0.6667, 0.1056], ["Ga", 0.8333, 0.1667, 0.1056], ["N", 0.1667, 0.6667, 0.1186], ["N", 0.3333, 1.0, 0.1186], ["N", 0.1667, 0.1667, 0.1186], ["N", 0.3333, 0.5, 0.1186], ["N", 0.5, 0.8333, 0.1186], ["N", 0.5, 0.3333, 0.1186], ["N", 0.6667, 0.6667, 0.1186], ["N", 0.8333, 1.0, 0.1186], ["N", 0.6667, 0.1667, 0.1186], ["N", 0.8333, 0.5, 0.1186], ["N", 0.0, 0.8333, 0.1186], ["N", 1.0, 0.3333, 0.1186], ["Ga", 0.1667, 0.6667, 0.1584], ["Ga", 0.3333, 1.0, 0.1584], ["Ga", 0.1667, 0.1667, 0.1584], ["Ga", 0.3333, 0.5, 0.1584], ["Ga", 0.5, 0.8333, 0.1584], ["Ga", 0.5, 0.3333, 0.1584], ["Ga", 0.6667, 0.6667, 0.1584], ["Ga", 0.8333, 1.0, 0.1584], ["Ga", 0.6667, 0.1667, 0.1584], ["Ga", 0.8333, 0.5, 0.1584], ["Ga", 0.0, 0.8333, 0.1584], ["Ga", 1.0, 0.3333, 0.1584], ["N", 0.0, 0.5, 0.1714], ["N", 0.1667, 0.8333, 0.1714], ["N", 0.0, 0.0, 0.1714], ["N", 0.1667, 0.3333, 0.1714], ["N", 0.3333, 0.6667, 0.1714], ["N", 0.3333, 0.1667, 0.1714], ["N", 0.5, 0.5, 0.1714], ["N", 0.6667, 0.8333, 0.1714], ["N", 0.5, 0.0, 0.1714], ["N", 0.6667, 0.3333, 0.1714], ["N", 0.8333, 0.6667, 0.1714], ["N", 0.8333, 0.1667, 0.1714], ["Ga", 0.0, 0.5, 0.2112], ["Ga", 0.1667, 0.8333, 0.2112], ["Ga", 0.0, 0.0, 0.2112], ["Ga", 0.1667, 0.3333, 0.2112], ["Ga", 0.3333, 0.6667, 0.2112], ["Ga", 0.3333, 0.1667, 0.2112], ["Ga", 0.5, 0.5, 0.2112], ["Ga", 0.6667, 0.8333, 0.2112], ["Ga", 0.5, 0.0, 0.2112], ["Ga", 0.6667, 0.3333, 0.2112], ["Ga", 0.8333, 0.6667, 0.2112], ["Ga", 0.8333, 0.1667, 0.2112], ["N", 0.1667, 0.6667, 0.2242], ["N", 0.3333, 1.0, 0.2242], ["N", 0.1667, 0.1667, 0.2242], ["N", 0.3333, 0.5, 0.2242], ["N", 0.5, 0.8333, 0.2242], ["N", 0.5, 0.3333, 0.2242], ["N", 0.6667, 0.6667, 0.2242], ["N", 0.8333, 1.0, 0.2242], ["N", 0.6667, 0.1667, 0.2242], ["N", 0.8333, 0.5, 0.2242], ["N", 0.0, 0.8333, 0.2242], ["N", 1.0, 0.3333, 0.2242], ["H", 0.3333, 1.0, 0.2449], ["H", 0.1667, 0.1667, 0.2449], ["H", 0.3333, 0.5, 0.2449], ["H", 0.5, 0.8333, 0.2449], ["H", 0.6667, 0.6667, 0.2449], ["H", 0.6667, 0.1667, 0.2449], ["H", 0.8333, 0.5, 0.2449], ["H", 0.0, 0.8333, 0.2449], ["H", 1.0, 0.3333, 0.2449], ["P", 0.4825, 0.3162, 0.9519], ["P", 0.8625, 0.4183, 0.7542], ["O", 0.4517, 0.0295, 0.6864], ["O", 0.8412, 0.5366, 0.6474], ["P", 0.8344, 0.9905, 0.9514], ["O", 0.489, 0.0178, 0.611], ["O", 0.0013, 0.2054, 0.7309], ["O", 0.8865, 0.0894, 0.6573], ["Ba", 0.0561, 0.892, 0.9129], ["P", 0.497, 0.6424, 0.6192], ["P", 0.8093, 0.2776, 0.8485], ["O", 0.7082, 0.3532, 0.7649], ["P", 0.7755, 0.7127, 0.7084], ["Ba", 0.2354, 0.6328, 0.8802], ["Ba", 0.5447, 0.2187, 0.6431], ["O", 0.96, 0.9221, 0.7534], ["N", 0.1804, 0.3571, 0.7718], ["N", 0.9522, 0.1177, 0.7817], ["P", 0.8677, 0.2116, 0.6464], ["O", 0.7071, 0.6431, 0.7352], ["O", 0.1654, 0.0027, 0.6498], ["O", 0.8249, 0.12, 0.9628], ["O", 0.1189, 0.7988, 0.8705], ["O", 0.4202, 0.003, 0.8089], ["Ba", 0.0921, 0.2085, 0.8293], ["O", 0.0134, 0.7496, 0.8225], ["O", 0.4746, 0.0102, 0.9632], ["O", 0.1912, 0.365, 0.9638], ["O", 0.2645, 0.7774, 0.6951], ["O", 0.9398, 0.4663, 0.9625], ["O", 0.8109, 0.4987, 0.9232], ["O", 0.4462, 0.4397, 0.7674], ["Ba", 0.2183, 0.3398, 0.6359], ["O", 0.2906, 0.1399, 0.6081], ["O", 0.2832, 0.4752, 0.8398], ["N", 0.9335, 0.3349, 0.7677], ["O", 0.8103, 0.1847, 0.6168], ["N", 0.3561, 0.165, 0.9636], ["N", 0.458, 0.4458, 0.9626], ["Ba", 0.83, 0.8305, 0.6455], ["O", 0.5338, 0.8576, 0.8037], ["P", 0.2992, 0.3094, 0.7709], ["Ba", 0.1871, 0.9491, 0.7788], ["Ba", 0.5384, 0.3577, 0.7257], ["N", 0.4882, 0.6556, 0.8703], ["O", 0.8109, 0.1447, 0.8379], ["O", 0.4531, 0.3969, 0.6697], ["P", 0.0198, 0.2538, 0.7607], ["O", 0.8475, 0.4014, 0.7231], ["O", 0.3395, 0.0083, 0.9214], ["P", 0.3456, 0.0171, 0.9517], ["P", 0.3926, 0.8494, 0.8089], ["O", 0.9436, 0.569, 0.765], ["O", 0.8171, 0.8608, 0.796], ["Ba", 0.0909, 0.5474, 0.8073], ["O", 0.8408, 0.6584, 0.6055], ["O", 0.6325, 0.7792, 0.6086], ["O", 0.1497, 1.0, 0.8409], ["O", 0.1778, 0.8715, 0.6085], ["Ba", 0.6006, 0.5639, 0.9033], ["P", 0.0488, 0.842, 0.8482], ["Ba", 0.0055, 0.5492, 0.6859], ["P", 0.4406, 0.5349, 0.8473], ["O", 0.9616, 0.3885, 0.8554], ["O", 0.6219, 0.3419, 0.9657], ["O", 0.2083, 0.9009, 0.9647], ["O", 0.7123, 0.3945, 0.6065], ["O", 0.9782, 0.5302, 0.6065], ["O", 0.5024, 0.5108, 0.6081], ["O", 0.9181, 0.7307, 0.702], ["P", 0.331, 0.4801, 0.9513], ["O", 0.5424, 0.5923, 0.8229], ["O", 0.0584, 0.2399, 0.5981], ["O", 0.7072, 0.2326, 0.8731], ["O", 0.6745, 0.5999, 0.6849], ["N", 0.3549, 0.6354, 0.6107], ["O", 0.3323, 0.4888, 0.9211], ["Ba", 0.7166, 0.2305, 0.9234], ["O", 0.3245, 0.7767, 0.8356], ["O", 0.4716, 0.9083, 0.7276], ["O", 0.4539, 0.4098, 0.8598], ["O", 0.0674, 0.6703, 0.9298], ["Ba", 0.4472, 0.1843, 0.8458], ["O", 0.3699, 0.6235, 0.9646], ["P", 0.8455, 0.5287, 0.6169], ["O", 0.4991, 0.3101, 0.9219], ["Ba", 0.7344, 0.0639, 0.7069], ["O", 0.0054, 0.3501, 0.6513], ["O", 0.7559, 0.2178, 0.6646], ["O", 0.9158, 0.8318, 0.8619], ["Ba", 0.0907, 0.0329, 0.7089], ["O", 0.7457, 0.3287, 0.8262], ["Ba", 0.3489, 0.8257, 0.6429], ["P", 0.8646, 0.9567, 0.7707], ["O", 0.8906, 0.6687, 0.9625], ["O", 0.2943, 0.2289, 0.7974], ["Ba", 0.6898, 0.1234, 0.7882], ["O", 0.2935, 0.7704, 0.7849], ["O", 0.0268, 0.9802, 0.608], ["O", 0.7345, 0.938, 0.7551], ["O", 0.2795, 0.9699, 0.7256], ["Ba", 0.7414, 0.5891, 0.7935], ["P", 0.1665, 0.9984, 0.619], ["Ba", 0.4758, 0.6984, 0.7529], ["O", 0.9701, 0.9994, 0.9636], ["Ba", 0.6983, 0.8617, 0.843], ["O", 0.278, 0.2092, 0.7468], ["P", 0.9292, 0.5763, 0.9434], ["P", 0.5109, 0.5519, 0.6767], ["N", 0.515, 0.6489, 0.6521], ["P", 0.3644, 0.9195, 0.7089], ["O", 0.8392, 0.9885, 0.9211], ["O", 0.4475, 0.5699, 0.7025], ["O", 0.7775, 0.8483, 0.7011], ["O", 0.7058, 0.8564, 0.9632]]}, "structure_after_r2scan": {"lattice_angstrom": [[9.567, 5.524, 0.0], [-9.567, 5.524, 0.0], [0.0, 0.0, 49.191]], "sites_fractional": [["Ga", 0.0006, 0.5073, 0.5687], ["Ga", 0.171, 0.8385, 0.5694], ["Ga", 0.0064, 0.0083, 0.5702], ["Ga", 0.1596, 0.329, 0.5676], ["Ga", 0.3359, 0.664, 0.5724], ["Ga", 0.3322, 0.1637, 0.5688], ["Ga", 0.4995, 0.4985, 0.5692], ["Ga", 0.6625, 0.8314, 0.5706], ["Ga", 0.5071, 0.008, 0.5742], ["Ga", 0.6762, 0.3369, 0.5691], ["Ga", 0.835, 0.6712, 0.5673], ["Ga", 0.8651, 0.1821, 0.5785], ["N", 0.1727, 0.672, 0.5585], ["N", 0.3382, 0.0019, 0.5571], ["N", 0.1709, 0.166, 0.5551], ["N", 0.3316, 0.496, 0.5569], ["N", 0.4998, 0.8361, 0.5584], ["N", 0.5024, 0.332, 0.5586], ["N", 0.6657, 0.6672, 0.5567], ["N", 0.8344, 0.0021, 0.5607], ["N", 0.6776, 0.1701, 0.5597], ["N", 0.835, 0.5057, 0.5551], ["N", 0.0035, 0.8376, 0.5568], ["N", 0.9985, 0.3435, 0.556], ["Ga", 0.1681, 0.6674, 0.5181], ["Ga", 0.3352, 0.0003, 0.5178], ["Ga", 0.1672, 0.1662, 0.5166], ["Ga", 0.3326, 0.4997, 0.5176], ["Ga", 0.4996, 0.8346, 0.5187], ["Ga", 0.5004, 0.3329, 0.5178], ["Ga", 0.6664, 0.6672, 0.5172], ["Ga", 0.8333, 0.0018, 0.5192], ["Ga", 0.6686, 0.1659, 0.5197], ["Ga", 0.8335, 0.5001, 0.5165], ["Ga", 0.0011, 0.8345, 0.5174], ["Ga", 0.9975, 0.3332, 0.5174], ["N", 0.0, 0.5, 0.5046], ["N", 0.1667, 0.8333, 0.5046], ["N", 0.0, 0.0, 0.5046], ["N", 0.1667, 0.3333, 0.5046], ["N", 0.3333, 0.6667, 0.5046], ["N", 0.3333, 0.1667, 0.5046], ["N", 0.5, 0.5, 0.5046], ["N", 0.6667, 0.8333, 0.5046], ["N", 0.5, 0.0, 0.5046], ["N", 0.6667, 0.3333, 0.5046], ["N", 0.8333, 0.6667, 0.5046], ["N", 0.8333, 0.1667, 0.5046], ["Ga", 0.0, 0.5, 0.4648], ["Ga", 0.1667, 0.8333, 0.4648], ["Ga", 0.0, 0.0, 0.4648], ["Ga", 0.1667, 0.3333, 0.4648], ["Ga", 0.3333, 0.6667, 0.4648], ["Ga", 0.3333, 0.1667, 0.4648], ["Ga", 0.5, 0.5, 0.4648], ["Ga", 0.6667, 0.8333, 0.4648], ["Ga", 0.5, 0.0, 0.4648], ["Ga", 0.6667, 0.3333, 0.4648], ["Ga", 0.8333, 0.6667, 0.4648], ["Ga", 0.8333, 0.1667, 0.4648], ["N", 0.1667, 0.6667, 0.4518], ["N", 0.3333, 1.0, 0.4518], ["N", 0.1667, 0.1667, 0.4518], ["N", 0.3333, 0.5, 0.4518], ["N", 0.5, 0.8333, 0.4518], ["N", 0.5, 0.3333, 0.4518], ["N", 0.6667, 0.6667, 0.4518], ["N", 0.8333, 1.0, 0.4518], ["N", 0.6667, 0.1667, 0.4518], ["N", 0.8333, 0.5, 0.4518], ["N", 0.0, 0.8333, 0.4518], ["N", 1.0, 0.3333, 0.4518], ["Ga", 0.1667, 0.6667, 0.412], ["Ga", 0.3333, 1.0, 0.412], ["Ga", 0.1667, 0.1667, 0.412], ["Ga", 0.3333, 0.5, 0.412], ["Ga", 0.5, 0.8333, 0.412], ["Ga", 0.5, 0.3333, 0.412], ["Ga", 0.6667, 0.6667, 0.412], ["Ga", 0.8333, 1.0, 0.412], ["Ga", 0.6667, 0.1667, 0.412], ["Ga", 0.8333, 0.5, 0.412], ["Ga", 0.0, 0.8333, 0.412], ["Ga", 1.0, 0.3333, 0.412], ["N", 0.0, 0.5, 0.399], ["N", 0.1667, 0.8333, 0.399], ["N", 0.0, 0.0, 0.399], ["N", 0.1667, 0.3333, 0.399], ["N", 0.3333, 0.6667, 0.399], ["N", 0.3333, 0.1667, 0.399], ["N", 0.5, 0.5, 0.399], ["N", 0.6667, 0.8333, 0.399], ["N", 0.5, 0.0, 0.399], ["N", 0.6667, 0.3333, 0.399], ["N", 0.8333, 0.6667, 0.399], ["N", 0.8333, 0.1667, 0.399], ["Ga", 0.0, 0.5, 0.3592], ["Ga", 0.1667, 0.8333, 0.3592], ["Ga", 0.0, 0.0, 0.3592], ["Ga", 0.1667, 0.3333, 0.3592], ["Ga", 0.3333, 0.6667, 0.3592], ["Ga", 0.3333, 0.1667, 0.3592], ["Ga", 0.5, 0.5, 0.3592], ["Ga", 0.6667, 0.8333, 0.3592], ["Ga", 0.5, 0.0, 0.3592], ["Ga", 0.6667, 0.3333, 0.3592], ["Ga", 0.8333, 0.6667, 0.3592], ["Ga", 0.8333, 0.1667, 0.3592], ["N", 0.1667, 0.6667, 0.3462], ["N", 0.3333, 1.0, 0.3462], ["N", 0.1667, 0.1667, 0.3462], ["N", 0.3333, 0.5, 0.3462], ["N", 0.5, 0.8333, 0.3462], ["N", 0.5, 0.3333, 0.3462], ["N", 0.6667, 0.6667, 0.3462], ["N", 0.8333, 1.0, 0.3462], ["N", 0.6667, 0.1667, 0.3462], ["N", 0.8333, 0.5, 0.3462], ["N", 0.0, 0.8333, 0.3462], ["N", 1.0, 0.3333, 0.3462], ["H", 0.3333, 1.0, 0.3254], ["H", 0.1667, 0.1667, 0.3254], ["H", 0.3333, 0.5, 0.3254], ["H", 0.5, 0.8333, 0.3254], ["H", 0.6667, 0.6667, 0.3254], ["H", 0.6667, 0.1667, 0.3254], ["H", 0.8333, 0.5, 0.3254], ["H", 0.0, 0.8333, 0.3254], ["H", 1.0, 0.3333, 0.3254], ["Ga", 0.9933, 0.4952, 0.9984], ["Ga", 0.1687, 0.8372, 0.0004], ["Ga", 0.9965, 0.998, 0.0005], ["Ga", 0.1665, 0.333, 0.0009], ["Ga", 0.3344, 0.6595, 0.9996], ["Ga", 0.3316, 0.1642, 0.0019], ["Ga", 0.4957, 0.4935, 0.0006], ["Ga", 0.6678, 0.8323, 0.9998], ["Ga", 0.4963, 0.9989, 0.0002], ["Ga", 0.6609, 0.3333, 0.0018], ["Ga", 0.8369, 0.6636, 0.9983], ["Ga", 0.8318, 0.1614, 0.0001], ["N", 0.1656, 0.6643, 0.0104], ["N", 0.3336, 0.9991, 0.015], ["N", 0.1635, 0.1644, 0.0128], ["N", 0.3326, 0.4969, 0.0148], ["N", 0.499, 0.8315, 0.0117], ["N", 0.4959, 0.3307, 0.0153], ["N", 0.6673, 0.6633, 0.0111], ["N", 0.8313, 0.9976, 0.0144], ["N", 0.666, 0.1658, 0.012], ["N", 0.8307, 0.4976, 0.0134], ["N", 0.9994, 0.8323, 0.0126], ["N", 0.9972, 0.3313, 0.0121], ["Ga", 0.1665, 0.6662, 0.0518], ["Ga", 0.3336, 0.0001, 0.0536], ["Ga", 0.1662, 0.1664, 0.0528], ["Ga", 0.3336, 0.4996, 0.0535], ["Ga", 0.4999, 0.8331, 0.0523], ["Ga", 0.4994, 0.3333, 0.0538], ["Ga", 0.6672, 0.666, 0.052], ["Ga", 0.8332, 0.9998, 0.0533], ["Ga", 0.6666, 0.1665, 0.0525], ["Ga", 0.8332, 0.5003, 0.0528], ["Ga", 0.9997, 0.8331, 0.0525], ["Ga", 0.9995, 0.3333, 0.0523], ["N", 0.0, 0.5, 0.0658], ["N", 0.1667, 0.8333, 0.0658], ["N", 0.0, 0.0, 0.0658], ["N", 0.1667, 0.3333, 0.0658], ["N", 0.3333, 0.6667, 0.0658], ["N", 0.3333, 0.1667, 0.0658], ["N", 0.5, 0.5, 0.0658], ["N", 0.6667, 0.8333, 0.0658], ["N", 0.5, 0.0, 0.0658], ["N", 0.6667, 0.3333, 0.0658], ["N", 0.8333, 0.6667, 0.0658], ["N", 0.8333, 0.1667, 0.0658], ["Ga", 0.0, 0.5, 0.1056], ["Ga", 0.1667, 0.8333, 0.1056], ["Ga", 0.0, 0.0, 0.1056], ["Ga", 0.1667, 0.3333, 0.1056], ["Ga", 0.3333, 0.6667, 0.1056], ["Ga", 0.3333, 0.1667, 0.1056], ["Ga", 0.5, 0.5, 0.1056], ["Ga", 0.6667, 0.8333, 0.1056], ["Ga", 0.5, 0.0, 0.1056], ["Ga", 0.6667, 0.3333, 0.1056], ["Ga", 0.8333, 0.6667, 0.1056], ["Ga", 0.8333, 0.1667, 0.1056], ["N", 0.1667, 0.6667, 0.1186], ["N", 0.3333, 1.0, 0.1186], ["N", 0.1667, 0.1667, 0.1186], ["N", 0.3333, 0.5, 0.1186], ["N", 0.5, 0.8333, 0.1186], ["N", 0.5, 0.3333, 0.1186], ["N", 0.6667, 0.6667, 0.1186], ["N", 0.8333, 1.0, 0.1186], ["N", 0.6667, 0.1667, 0.1186], ["N", 0.8333, 0.5, 0.1186], ["N", 0.0, 0.8333, 0.1186], ["N", 1.0, 0.3333, 0.1186], ["Ga", 0.1667, 0.6667, 0.1584], ["Ga", 0.3333, 1.0, 0.1584], ["Ga", 0.1667, 0.1667, 0.1584], ["Ga", 0.3333, 0.5, 0.1584], ["Ga", 0.5, 0.8333, 0.1584], ["Ga", 0.5, 0.3333, 0.1584], ["Ga", 0.6667, 0.6667, 0.1584], ["Ga", 0.8333, 1.0, 0.1584], ["Ga", 0.6667, 0.1667, 0.1584], ["Ga", 0.8333, 0.5, 0.1584], ["Ga", 0.0, 0.8333, 0.1584], ["Ga", 1.0, 0.3333, 0.1584], ["N", 0.0, 0.5, 0.1714], ["N", 0.1667, 0.8333, 0.1714], ["N", 0.0, 0.0, 0.1714], ["N", 0.1667, 0.3333, 0.1714], ["N", 0.3333, 0.6667, 0.1714], ["N", 0.3333, 0.1667, 0.1714], ["N", 0.5, 0.5, 0.1714], ["N", 0.6667, 0.8333, 0.1714], ["N", 0.5, 0.0, 0.1714], ["N", 0.6667, 0.3333, 0.1714], ["N", 0.8333, 0.6667, 0.1714], ["N", 0.8333, 0.1667, 0.1714], ["Ga", 0.0, 0.5, 0.2112], ["Ga", 0.1667, 0.8333, 0.2112], ["Ga", 0.0, 0.0, 0.2112], ["Ga", 0.1667, 0.3333, 0.2112], ["Ga", 0.3333, 0.6667, 0.2112], ["Ga", 0.3333, 0.1667, 0.2112], ["Ga", 0.5, 0.5, 0.2112], ["Ga", 0.6667, 0.8333, 0.2112], ["Ga", 0.5, 0.0, 0.2112], ["Ga", 0.6667, 0.3333, 0.2112], ["Ga", 0.8333, 0.6667, 0.2112], ["Ga", 0.8333, 0.1667, 0.2112], ["N", 0.1667, 0.6667, 0.2242], ["N", 0.3333, 1.0, 0.2242], ["N", 0.1667, 0.1667, 0.2242], ["N", 0.3333, 0.5, 0.2242], ["N", 0.5, 0.8333, 0.2242], ["N", 0.5, 0.3333, 0.2242], ["N", 0.6667, 0.6667, 0.2242], ["N", 0.8333, 1.0, 0.2242], ["N", 0.6667, 0.1667, 0.2242], ["N", 0.8333, 0.5, 0.2242], ["N", 0.0, 0.8333, 0.2242], ["N", 1.0, 0.3333, 0.2242], ["H", 0.3333, 1.0, 0.2449], ["H", 0.1667, 0.1667, 0.2449], ["H", 0.3333, 0.5, 0.2449], ["H", 0.5, 0.8333, 0.2449], ["H", 0.6667, 0.6667, 0.2449], ["H", 0.6667, 0.1667, 0.2449], ["H", 0.8333, 0.5, 0.2449], ["H", 0.0, 0.8333, 0.2449], ["H", 1.0, 0.3333, 0.2449], ["P", 0.4805, 0.3158, 0.9515], ["P", 0.8417, 0.3988, 0.7507], ["O", 0.4532, 0.0394, 0.6851], ["O", 0.8409, 0.5369, 0.6474], ["P", 0.8324, 0.9942, 0.9511], ["O", 0.4862, 0.0197, 0.6102], ["O", 0.0019, 0.2042, 0.7297], ["O", 0.8981, 0.0959, 0.6545], ["Ba", 0.0492, 0.8926, 0.9104], ["P", 0.4883, 0.6381, 0.6188], ["P", 0.7977, 0.278, 0.8462], ["O", 0.6891, 0.3365, 0.7617], ["P", 0.7584, 0.7093, 0.7077], ["Ba", 0.2264, 0.631, 0.8762], ["Ba", 0.5376, 0.2216, 0.6432], ["O", 0.9444, 0.9127, 0.751], ["N", 0.1674, 0.3585, 0.7714], ["N", 0.9485, 0.1107, 0.7802], ["P", 0.8619, 0.2085, 0.6447], ["O", 0.6913, 0.6385, 0.7342], ["O", 0.1631, 0.0014, 0.6495], ["O", 0.8225, 0.1234, 0.9625], ["O", 0.1122, 0.8065, 0.868], ["O", 0.4083, 0.998, 0.8059], ["Ba", 0.0801, 0.2111, 0.8294], ["O", 0.9958, 0.748, 0.8208], ["O", 0.4685, 0.0054, 0.9626], ["O", 0.1859, 0.3617, 0.9637], ["O", 0.2578, 0.7943, 0.695], ["O", 0.943, 0.4712, 0.962], ["O", 0.8076, 0.495, 0.9229], ["O", 0.4342, 0.4418, 0.7652], ["Ba", 0.1972, 0.3217, 0.6382], ["O", 0.2864, 0.1371, 0.6075], ["O", 0.2717, 0.4743, 0.8377], ["N", 0.9133, 0.3182, 0.765], ["O", 0.8082, 0.1823, 0.6146], ["N", 0.3544, 0.1641, 0.9631], ["N", 0.4537, 0.4438, 0.9624], ["Ba", 0.8221, 0.8259, 0.6458], ["O", 0.5116, 0.8436, 0.8004], ["P", 0.2888, 0.3135, 0.7709], ["Ba", 0.1731, 0.9573, 0.7794], ["Ba", 0.5128, 0.3385, 0.7249], ["N", 0.4776, 0.6556, 0.8681], ["O", 0.7926, 0.1406, 0.8365], ["O", 0.4385, 0.3906, 0.6685], ["P", 0.0106, 0.2477, 0.7598], ["O", 0.8245, 0.3734, 0.7196], ["O", 0.3334, 0.0058, 0.9211], ["P", 0.3401, 0.0146, 0.9513], ["P", 0.3733, 0.8422, 0.8053], ["O", 0.9249, 0.5532, 0.759], ["O", 0.8013, 0.8511, 0.7935], ["Ba", 0.0756, 0.5416, 0.8032], ["O", 0.8379, 0.6571, 0.6053], ["O", 0.6268, 0.7738, 0.608], ["O", 0.145, 0.0006, 0.8358], ["O", 0.1773, 0.8702, 0.6082], ["Ba", 0.5847, 0.5624, 0.9008], ["P", 0.0411, 0.8476, 0.8455], ["Ba", 0.0005, 0.559, 0.6883], ["P", 0.4279, 0.5313, 0.8465], ["O", 0.9524, 0.3868, 0.8516], ["O", 0.6201, 0.342, 0.9652], ["O", 0.2028, 0.8998, 0.9645], ["O", 0.711, 0.3939, 0.6063], ["O", 0.9761, 0.5307, 0.6059], ["O", 0.493, 0.5064, 0.6075], ["O", 0.9017, 0.7302, 0.7003], ["P", 0.3259, 0.4763, 0.9511], ["O", 0.5318, 0.5767, 0.8221], ["O", 0.0569, 0.2354, 0.5973], ["O", 0.7013, 0.2425, 0.8714], ["O", 0.6585, 0.5925, 0.6843], ["N", 0.35, 0.6373, 0.6099], ["O", 0.3238, 0.4806, 0.921], ["Ba", 0.7091, 0.2285, 0.9211], ["O", 0.3001, 0.7669, 0.8313], ["O", 0.4707, 0.9183, 0.7264], ["O", 0.4323, 0.4024, 0.8601], ["O", 0.0607, 0.6741, 0.9286], ["Ba", 0.4401, 0.1948, 0.8406], ["O", 0.3645, 0.6205, 0.964], ["P", 0.8441, 0.5282, 0.617], ["O", 0.4957, 0.3101, 0.9215], ["Ba", 0.7337, 0.076, 0.7073], ["O", 0.9914, 0.3531, 0.6501], ["O", 0.7395, 0.1962, 0.6617], ["O", 0.9162, 0.8507, 0.86], ["Ba", 0.0826, 0.0323, 0.7086], ["O", 0.7334, 0.3268, 0.8236], ["Ba", 0.3562, 0.8304, 0.6437], ["P", 0.8536, 0.9507, 0.7689], ["O", 0.8829, 0.6666, 0.9619], ["O", 0.2905, 0.2393, 0.7976], ["Ba", 0.6755, 0.112, 0.7872], ["O", 0.275, 0.7691, 0.7808], ["O", 0.0238, 0.9757, 0.6076], ["O", 0.7263, 0.9393, 0.7534], ["O", 0.2913, 0.9983, 0.7246], ["Ba", 0.7278, 0.5825, 0.7902], ["P", 0.1638, 0.9955, 0.6188], ["Ba", 0.4679, 0.7003, 0.751], ["O", 0.968, 0.0023, 0.9632], ["Ba", 0.6815, 0.8513, 0.8401], ["O", 0.2617, 0.2073, 0.7475], ["P", 0.9255, 0.5772, 0.9427], ["P", 0.497, 0.5453, 0.6761], ["N", 0.5068, 0.6455, 0.6514], ["P", 0.3656, 0.9353, 0.7083], ["O", 0.8366, 0.9942, 0.9209], ["O", 0.4276, 0.5617, 0.701], ["O", 0.7552, 0.8413, 0.6996], ["O", 0.7035, 0.8597, 0.9628]]}, "definitions": "The barrier for holes is the channel's valence edge less the insulator's, and that for electrons is the insulator's conduction edge less the channel's. By our own rule, the glass's valence edge passes over one filled level for every 20 anions, which in oxides usually puts it 0.2 to 0.7 eV under the highest, and with nitrogen can put it further. Its conduction edge passes over up to as many empty levels that are spread over fewer than ten atoms.", "run_times": ["r²SCAN and HSE06 on the channel's crystal (4 atoms): 11 s on 16 vCPUs (Intel Xeon).", "melt, quench and vibrations of the glass with PET-MAD, 6 runs (101 atoms): 1,425 to 1,992 s each on 4 vCPUs (AMD EPYC).", "r²SCAN relaxation of the glass in the DFT code, 4 runs (101 atoms): 252 to 942 s each on 16 vCPUs (Intel Xeon).", "levels of the glass in the DFT code, once with HSE06 and twice with dielectric-dependent PBE0, 4 runs (101 atoms): 474 to 612 s each on 16 vCPUs (Intel Xeon).", "r²SCAN relaxation of the glass in the DFT code, with no result, 2 runs: 806 to 1,921 s each on 16 vCPUs (Intel Xeon).", "melt and quench of the insulator on the channel with PET-MAD, 10 runs (283 atoms): 551 to 1,664 s each on 16 vCPUs (AMD EPYC, Intel Xeon).", "r²SCAN relaxation of the stack in the DFT code, 10 runs (373 atoms): 725 to 2,086 s each on 16 vCPUs (Intel Xeon)."]}